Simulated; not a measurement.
{"formula": "Mo2CuAl5", "space_group": "P4/mmm", "property": "plasma frequency and Fermi velocity", "method": {"name": "r²SCAN", "program": "The DFT code and BoltzTraP2 26.3.1", "known_error": "In our tests on 28 metals, its plasma frequencies missed the measured ones by 13% in the median and were mostly too high, most of all in the magnets Fe and FeSn, at 1.7 and 2.6 times the measured."}, "notes": ["BoltzTraP2 interpolated the bands from 180 irreducible k-points. The sums over the Fermi surface are at 300 K, without spin–orbit coupling. The plasma frequency is Drude's, unscreened. All electrons are taken to have one mean free path λ, which isn't calculated. Correlations that make electrons heavier are left out."], "structure": {"cell": {"a": 3.757, "c": 8.216}, "sites": [["Mo", "1a", 0, 0, 0], ["Mo", "1d", 0.5, 0.5, 0.5], ["Cu", "1b", 0, 0, 0.5], ["Al", "1c", 0.5, 0.5, 0], ["Al", "4i", 0, 0.5, 0.2622]], "relaxed_in": "r²SCAN", "starting_structure": "a calculated one from the Materials Project"}, "values": {"plasma_frequency_eV": 1.96, "rms_fermi_velocity_1e5_m_per_s": 4.69, "resistivity_times_mean_free_path_1e-16_ohm_m2": 62.2, "lowest_plasma_frequency_eV": 1.68, "highest_plasma_frequency_eV": 2.42, "resistivity_times_mean_free_path_along_best_axis_1e-16_ohm_m2": 40.9, "resistivity_times_mean_free_path_along_worst_axis_1e-16_ohm_m2": 84.1}, "ground_state": {"method": "r²SCAN", "program": "dft", "energy_above_hull_meV_per_atom": 50, "magnetic_order": "none"}, "notes_on_the_results": {"notes": ["The plasma frequency is 1.68 eV in the ab plane and 2.42 along c, with a root mean square of 1.96. On their own k-mesh, these sums have 0.096 states per eV and atom at the Fermi level.", "The resistivity times λ is 84.1 × 10⁻¹⁶ Ω m² in the ab plane and 40.9 along c, with a harmonic mean of 62.2.", "The remaining notes are on the crystal's structure and ground state.", "The crystal lies 50 meV per atom above another structure of this formula, one from our own calculations in space group P-4m2."]}, "run_times": {"this_property": ["r²SCAN single point with band energies, 2 runs (8 atoms, 384 k-points): 12 s (bands at 180 k-points) and 13 s (bands at 72 k-points) on 4 vCPUs (AMD EPYC).", "r²SCAN single point with band energies (8 atoms, 384 k-points, bands at 320 k-points): 8 s on 16 vCPUs (AMD EPYC).", "BoltzTraP2, band interpolation and Boltzmann transport, 2 runs (8 atoms, 2 bands): 2 s (72 irreducible k-points) and 3 s (180 irreducible k-points) on 4 vCPUs (AMD EPYC).", "Together these used 4.1 vCPU-minutes."]}}